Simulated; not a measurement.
{"layers_of": "SiF", "formula": "SiF", "series": "Only the coverage changes.", "face": "HfSi(210)", "about": "Part of a network of reactions for the thermal atomic layer deposition of HfSi on itself. The slab was cut from the crystal at rev-vdW-DF2's lattice (a = 6.878, b = 3.778, c = 5.234 Å), and is 6.0 Å thick, with its lowest 42% of atoms held and Si outermost. In rev-vdW-DF2 it had the lowest surface energy of 39 endings of 9 low-index faces that aren't polar, each in its smallest cell, at chemical potentials midway between those of the film's equilibria with its two neighbouring solids. In rev-vdW-DF2's tests of this slab with Cl, CO and an adatom, a finer k-mesh than the energies' moved an energy of adsorption by up to 0.004 eV (0.2%), a wider cell (where the site was the same) by 0.009 eV (0.5%), and more held layers by 0.07 eV (4.1%), where the percentages are of those energies' mean size.", "method": "Plane-wave PAW DFT in our DFT code. rev-vdW-DF2 made the structures and vibrations, from starts that learned potentials proposed, and r²SCAN+rVV10, optB88-vdW and RPBE are single points on those structures. optB88-vdW is close kin to rev-vdW-DF2, so their agreement shows little. RPBE has no dispersion, so it binds large fragments too weakly, to the slab and to each other. A star marks what is adsorbed. Energies are electronic, with no zero-point energy unless they say so. PET-MAD ran with D3 dispersion. The slab is Hf24Si24, with its lowest 20 atoms held, in a cell of 1.07 nm² by 22.5 Å, with a dipole correction. Its k-mesh is 2×2 shifted for structures and 3×3 for energies, which are extrapolated from a Gaussian smearing of 0.2 eV. Each energy had a search for lower electronic states. rev-vdW-DF2's also tested for a magnet, and the other methods have spin only where it found one. Each layer is the lowest that was found with every copy whole and touching the slab, and with no atom of the slab over about 1.8 Å from its site. It has to repeat with the cell, so an order that doesn't fit is missed. Copies may not come within bonding distance, of about 1.25 single bonds, except by metal, Si or B atoms, or as bare P. Nothing here tests a layer against breaking up, or against a compound of the film.", "known_errors": ["Against 9 binding energies of H, O and small molecules on Ru, Rh and Ir, derived from measurements, the mean absolute error was 0.33 eV (29% of the mean size) in rev-vdW-DF2, 0.49 (43%) in r²SCAN+rVV10, 0.33 (29%) in optB88-vdW and 0.29 (25%) in RPBE. In rev-vdW-DF2, all of them were too strong. RPBE's error is mostly that of NH₃ and two alkanes, which it binds too weakly or not at all. In rev-vdW-DF2, 7 differences between them of over 0.2 eV (0.61 on average) were 25% off, and 100% had the right sign. So rev-vdW-DF2 missed our pass mark (0.2 eV and 25%, with differences under 50% off and 85% right in sign). Trends between faces are barely tested. No measured case had a halogen, a precursor or a large ligand, or was on Mo or a compound.", "Against the 7 densest layers seen in vacuum on Ru and Rh, the mean absolute error was 0.10 of a layer (17% of the mean size) in rev-vdW-DF2, 0.14 (23%) in r²SCAN+rVV10, 0.10 (17%) in optB88-vdW and 0.08 (14%) in RPBE. Ours end where one more molecule binds by under 30 kT, partly at assumed temperatures, and Cl's and Br's were 56% and 31% too dense in rev-vdW-DF2, though slow sticking may limit the measured ones. Against 2 measured falls of binding with coverage on Ru, the mean absolute error was 0.18 eV (41% of the mean size) in rev-vdW-DF2, 0.15 (34%) in r²SCAN+rVV10, 0.18 (40%) in optB88-vdW and 0.07 (16%) in RPBE. So rev-vdW-DF2 met our pass mark (20% in the layers, and 0.2 eV and 50% in the falls). No measured case was of a large ligand, or on Mo or a compound.", "For 42 random fragments and faces, a search twice as long from another seed differed by 0.010 eV a copy on average over 216 counts (4% of their mean change with coverage), and 0.24 at worst, where no atom of the slab had moved by over 0.8 Å. Where one had, it was 0.037 eV a copy on average over 69 counts (11% of their mean change with coverage), and 0.23 at worst.", "In 54 random cases with no spin in the narrower cells, VASP's r²SCAN+rVV10 gave the changes in a copy's mean energy with coverage within 0.011 eV of this program's on average (2.4% of their mean size), and 0.05 eV at worst."], "search": "At each count the learned potential PET-MAD began 64 to 128 relaxations, of ordered and random arrangements and of changes to the lowest. Another learned potential also ranked the lowest, with short anneals. DFT relaxed up to 5 of each count, and a lower one may exist.", "reaction": "HF(g) + SiH4(g) → SiF* + 2.5 H2(g)", "how_to_read": "A further copy's energy is the mean for those added since the row before. Structures have z from the clean slab's highest atom. Only the last listed copy vibrates, with everything else still, and it needn't be a typical one.", "clean_face_in_rev-vdW-DF2": {"sides_Å": [[11.48, 0.0], [-4.77, 9.32]], "repeats_of_its_smallest_cell": 2, "work_function_eV": 4.4, "highest_atoms_Å": "Si 4.94 3.32 -0.71; Si 2.56 7.98 -0.71; Si -0.15 2.08 -0.71; Si -2.54 6.73 -0.71; Hf 2.24 3.33 -0.88; Hf -0.15 7.99 -0.88; Hf 7.37 4.53 -0.87; Hf 4.98 9.19 -0.87; Hf 4.35 5.90 -0.44; Hf 6.74 1.24 -0.44; Hf -0.80 4.75 -0.43; Hf 1.59 0.09 -0.43; Si 1.60 5.85 -0.01; Si 3.99 1.19 -0.01; Si 6.65 7.20 0.00; Si 9.04 2.55 0.00"}, "layers": [{"copies": 1, "per_nm²": 0.9, "each_further_copy_eV": {"rev-vdW-DF2": -1.25, "r²SCAN+rVV10": -1.12, "optB88-vdW": -1.26, "RPBE": -0.67, "range": "0.59 eV, 55% of their mean size (0.14 eV without RPBE)", "signs": "agree"}, "in_rev-vdW-DF2": {"copies_by_their_bonds": {"F to 1 Hf; Si to 2 Hf and 1 Si": 1}, "bonds_to_the_slab_Å": {"F–Hf": "2.15", "Si–Hf": "2.74 to 2.94", "Si–Si": "2.41"}, "mean_bader_charge_e": -0.51, "work_function_eV": 4.63, "largest_move_of_a_slab_atom_Å": 0.19, "the_last_copy's_wavenumbers_cm-1": "128 146 193 256 278 440", "structure_Å": "F -0.75 5.24 1.80; Si 0.23 6.80 1.58"}}, {"copies": 2, "per_nm²": 1.9, "each_further_copy_eV": {"rev-vdW-DF2": -1.63, "r²SCAN+rVV10": -1.66, "optB88-vdW": -1.62, "RPBE": -1.04, "range": "0.62 eV, 42% of their mean size (0.04 eV without RPBE)", "signs": "agree"}, "mean_of_all_copies_eV": {"rev-vdW-DF2": -1.44, "r²SCAN+rVV10": -1.39, "optB88-vdW": -1.44, "RPBE": -0.85}, "in_rev-vdW-DF2": {"copies_by_their_bonds": {"F to 1 Hf; Si to 2 Hf and 1 Si": 2}, "bonds_to_the_slab_Å": {"F–Hf": "2.14 to 2.18", "Si–Hf": "2.82 to 3.07", "Si–Si": "2.35 to 2.40"}, "to_the_nearest_other_copy_Å": "2.60", "contacts_of_bonding_length_between_copies": {"Si–Si": 1}, "mean_bader_charge_e": -0.42, "work_function_eV": 4.66, "largest_move_of_a_slab_atom_Å": 0.31, "the_last_copy's_wavenumbers_cm-1": "128 173 221 268 300 430", "structure_Å": "F 1.71 0.52 1.78; Si 2.91 1.95 1.71; F 6.31 1.00 1.81; Si 4.72 0.09 1.60"}}, {"copies": 4, "per_nm²": 3.7, "each_further_copy_eV": {"rev-vdW-DF2": -1.57, "r²SCAN+rVV10": -1.65, "optB88-vdW": -1.46, "RPBE": -1.26, "range": "0.39 eV, 26% of their mean size (0.19 eV without RPBE)", "signs": "agree"}, "mean_of_all_copies_eV": {"rev-vdW-DF2": -1.5, "r²SCAN+rVV10": -1.52, "optB88-vdW": -1.45, "RPBE": -1.05}, "in_rev-vdW-DF2": {"copies_by_their_bonds": {"Si to 2 Hf and 1 Si": 3, "Si to 1 Hf and 1 Si": 1}, "bonds_to_the_slab_Å": {"Si–Hf": "2.64 to 2.89", "Si–Si": "2.41 to 2.91"}, "to_the_nearest_other_copy_Å": "2.39 to 2.46", "contacts_of_bonding_length_between_copies": {"Si–Si": 4}, "mean_bader_charge_e": -0.27, "work_function_eV": 5.49, "largest_move_of_a_slab_atom_Å": 0.25, "the_last_copy_is_bonded": "Si to 2 Hf and 1 Si", "the_last_copy's_wavenumbers_cm-1": "103 128 194 206 300 797", "structure_Å": "F -0.90 9.45 2.93; Si -1.36 8.80 1.51; F 0.23 6.40 2.95; Si -0.46 6.51 1.49; F -4.14 7.88 3.19; Si -3.39 7.52 1.80; F -2.70 4.49 2.97; Si -2.66 5.25 1.53"}}, {"copies": 6, "per_nm²": 5.6, "each_further_copy_eV": {"rev-vdW-DF2": -1.36, "r²SCAN+rVV10": -1.33, "optB88-vdW": -1.32, "RPBE": -0.85, "range": "0.51 eV, 42% of their mean size (0.04 eV without RPBE)", "signs": "agree"}, "mean_of_all_copies_eV": {"rev-vdW-DF2": -1.46, "r²SCAN+rVV10": -1.46, "optB88-vdW": -1.4, "RPBE": -0.99}, "in_rev-vdW-DF2": {"copies_by_their_bonds": {"Si to 2 Hf and 1 Si": 3, "Si to 1 Hf and 1 Si": 1, "Si to 2 Hf and 2 Si": 1, "Si to 3 Hf and 1 Si": 1}, "bonds_to_the_slab_Å": {"Si–Hf": "2.62 to 3.23", "Si–Si": "2.40 to 2.89"}, "to_the_nearest_other_copy_Å": "2.34 to 2.49", "contacts_of_bonding_length_between_copies": {"Si–Si": 5}, "mean_bader_charge_e": -0.27, "work_function_eV": 5.87, "largest_move_of_a_slab_atom_Å": 0.4, "the_last_copy_is_bonded": "Si to 2 Hf and 1 Si", "the_last_copy's_wavenumbers_cm-1": "115 137 179 225 320 831", "structure_Å": "F 2.57 6.05 3.25; Si 2.69 6.83 1.84; F 5.42 -0.14 2.97; Si 6.04 -0.60 1.53; F 3.13 3.05 2.76; Si 3.95 3.21 1.38; F 6.74 3.93 2.94; Si 6.21 3.81 1.41; F 5.66 7.75 2.95; Si 4.93 7.74 1.51; F 8.65 1.03 3.00; Si 8.36 0.53 1.49"}}, {"copies": 8, "per_nm²": 7.5, "each_further_copy_eV": {"rev-vdW-DF2": -1.56, "r²SCAN+rVV10": -1.61, "optB88-vdW": -1.5, "RPBE": -1.05, "range": "0.56 eV, 39% of their mean size (0.11 eV without RPBE)", "signs": "agree"}, "mean_of_all_copies_eV": {"rev-vdW-DF2": -1.48, "r²SCAN+rVV10": -1.49, "optB88-vdW": -1.43, "RPBE": -1.0}, "in_rev-vdW-DF2": {"copies_by_their_bonds": {"Si to 2 Hf and 1 Si": 4, "Si to 2 Hf": 2, "Si to 1 Hf and 1 Si": 1, "Si to 3 Hf and 1 Si": 1}, "bonds_to_the_slab_Å": {"Si–Hf": "2.64 to 3.18", "Si–Si": "2.52 to 2.76"}, "to_the_nearest_other_copy_Å": "2.42 to 2.52", "contacts_of_bonding_length_between_copies": {"Si–Si": 10}, "mean_bader_charge_e": -0.25, "work_function_eV": 6.25, "largest_move_of_a_slab_atom_Å": 0.34, "the_last_copy_is_bonded": "Si to 2 Hf and 1 Si", "the_last_copy's_wavenumbers_cm-1": "87 134 164 212 286 834", "structure_Å": "F 5.43 -0.02 3.04; Si 5.87 -0.57 1.59; F -0.89 6.64 2.95; Si 0.01 6.52 1.61; F 0.49 3.17 2.87; Si 0.88 4.11 1.62; F 7.99 3.06 2.99; Si 7.24 2.98 1.57; F 2.68 6.59 3.73; Si 2.48 6.47 2.12; F 3.95 3.39 2.80; Si 3.32 4.26 1.58; F 4.13 9.12 2.87; Si 3.61 8.62 1.42; F 6.54 5.80 3.02; Si 6.24 5.30 1.52"}}, {"copies": 10, "per_nm²": 9.4, "each_further_copy_eV": {"rev-vdW-DF2": -1.3, "r²SCAN+rVV10": -1.24, "optB88-vdW": -1.3, "RPBE": -0.6, "range": "0.70 eV, 63% of their mean size (0.06 eV without RPBE)", "signs": "agree"}, "mean_of_all_copies_eV": {"rev-vdW-DF2": -1.45, "r²SCAN+rVV10": -1.44, "optB88-vdW": -1.4, "RPBE": -0.92}, "in_rev-vdW-DF2": {"copies_by_their_bonds": {"Si to 1 Hf and 1 Si": 3, "Si to 2 Hf and 1 Si": 3, "Si to 2 Hf and 2 Si": 2, "Si to 3 Hf and 1 Si": 1, "Si to 2 Hf": 1}, "bonds_to_the_slab_Å": {"Si–Hf": "2.62 to 3.34", "Si–Si": "2.37 to 2.92"}, "to_the_nearest_other_copy_Å": "2.34 to 2.46", "contacts_of_bonding_length_between_copies": {"Si–Si": 7}, "mean_bader_charge_e": -0.23, "work_function_eV": 6.37, "largest_move_of_a_slab_atom_Å": 0.39, "the_last_copy_is_bonded": "Si to 2 Hf and 1 Si", "the_last_copy's_wavenumbers_cm-1": "135 145 205 288 309 837", "structure_Å": "F -0.80 7.11 2.96; Si -1.34 7.17 1.42; F 7.68 5.73 2.96; Si 8.18 5.89 1.44; F -1.27 3.57 3.27; Si -0.64 3.26 1.82; F 0.63 9.44 2.91; Si 1.17 8.77 1.54; F 2.44 6.01 3.27; Si 2.53 6.82 1.88; F 6.84 3.19 2.93; Si 6.29 3.42 1.44; F 0.53 0.62 3.31; Si 0.52 1.18 1.80; F 3.09 3.09 2.78; Si 3.94 3.33 1.42; F 8.61 0.94 3.03; Si 8.31 0.46 1.53; F 5.51 7.63 2.99; Si 4.78 7.65 1.56"}}, {"copies": 12, "per_nm²": 11.2, "each_further_copy_eV": {"rev-vdW-DF2": -1.04, "r²SCAN+rVV10": -1.12, "optB88-vdW": -0.89, "RPBE": -0.35, "range": "0.77 eV, 91% of their mean size (0.23 eV without RPBE)", "signs": "agree"}, "mean_of_all_copies_eV": {"rev-vdW-DF2": -1.38, "r²SCAN+rVV10": -1.39, "optB88-vdW": -1.32, "RPBE": -0.83}, "in_rev-vdW-DF2": {"copies_by_their_bonds": {"Si to 2 Hf and 1 Si": 10, "Si to 2 Hf": 2}, "bonds_to_the_slab_Å": {"Si–Hf": "2.66 to 3.26", "Si–Si": "2.51 to 2.93"}, "to_the_nearest_other_copy_Å": "2.45 to 2.54", "contacts_of_bonding_length_between_copies": {"Si–Si": 16}, "mean_bader_charge_e": -0.23, "work_function_eV": 6.59, "largest_move_of_a_slab_atom_Å": 0.31, "the_last_copy_is_bonded": "Si to 2 Hf and 1 Si", "the_last_copy's_wavenumbers_cm-1": "126 158 188 233 296 815", "structure_Å": "F 8.67 1.16 3.02; Si 8.49 0.64 1.51; F 4.02 7.31 3.23; Si 3.59 7.45 1.69; F 2.64 1.69 3.03; Si 2.16 1.85 1.50; F -2.19 8.30 3.22; Si -2.38 7.86 1.68; F 3.24 4.49 2.97; Si 3.87 4.05 1.55; F 6.28 5.81 3.02; Si 6.11 5.30 1.51; F -0.19 0.02 2.99; Si -0.19 0.77 1.55; F 0.19 3.64 3.22; Si 0.01 3.20 1.68; F 8.90 4.66 2.98; Si 8.90 5.42 1.55; F 6.41 2.66 3.23; Si 5.97 2.78 1.69; F 0.26 6.35 3.02; Si -0.24 6.51 1.50; F 5.63 -0.17 2.97; Si 6.25 -0.61 1.55"}}, {"copies": 13, "per_nm²": 12.2, "each_further_copy_eV": {"rev-vdW-DF2": -0.69, "r²SCAN+rVV10": -0.88, "optB88-vdW": -0.64, "RPBE": 0.06, "range": "0.94 eV, 166% of their mean size (0.24 eV without RPBE)", "signs": "differ, but only by RPBE's"}, "mean_of_all_copies_eV": {"rev-vdW-DF2": -1.32, "r²SCAN+rVV10": -1.35, "optB88-vdW": -1.26, "RPBE": -0.76}, "in_rev-vdW-DF2": {"copies_by_their_bonds": {"Si to 2 Hf and 1 Si": 7, "Si to 2 Hf": 3, "Si to 1 Hf and 1 Si": 2, "Si to 1 Si": 1}, "bonds_to_the_slab_Å": {"Si–Hf": "2.58 to 3.09", "Si–Si": "2.43 to 2.92"}, "to_the_nearest_other_copy_Å": "2.33 to 2.53", "contacts_of_bonding_length_between_copies": {"Si–Si": 16}, "mean_bader_charge_e": -0.21, "work_function_eV": 6.59, "largest_move_of_a_slab_atom_Å": 0.33, "the_last_copy_is_bonded": "Si to 1 Si", "the_last_copy's_wavenumbers_cm-1": "128 165 206 290 334 877", "structure_Å": "F 5.38 1.88 3.51; Si 5.05 2.16 1.97; F 1.34 8.59 3.12; Si 1.81 8.48 1.58; F 2.95 4.80 2.97; Si 3.45 4.27 1.53; F 2.05 1.92 3.20; Si 2.54 1.99 1.66; F -1.19 9.10 3.02; Si -1.72 8.43 1.64; F 6.12 4.91 2.91; Si 5.93 4.31 1.39; F 8.63 1.10 3.08; Si 8.58 0.72 1.52; F 4.63 7.37 3.08; Si 3.98 7.45 1.61; F 0.04 3.63 3.19; Si -0.17 3.19 1.66; F -0.01 6.23 3.07; Si -0.58 6.34 1.58; F 11.32 0.12 2.96; Si 11.24 0.84 1.52; F -2.67 3.82 2.81; Si -2.80 4.82 1.53; F -3.90 7.15 3.73; Si -3.49 6.94 2.20"}}, {"copies": 14, "per_nm²": 13.1, "each_further_copy_eV": {"rev-vdW-DF2": -0.19, "r²SCAN+rVV10": -0.33, "optB88-vdW": -0.09, "RPBE": 0.54, "range": "0.87 eV, 303% of their mean size (0.24 eV without RPBE)", "signs": "differ, but only by RPBE's"}, "mean_of_all_copies_eV": {"rev-vdW-DF2": -1.24, "r²SCAN+rVV10": -1.28, "optB88-vdW": -1.18, "RPBE": -0.66}, "in_rev-vdW-DF2": {"copies_by_their_bonds": {"Si to 2 Hf and 1 Si": 4, "Si to 1 Hf and 1 Si": 4, "Si to 1 Hf": 2, "Si to 2 Hf": 2, "Si to 2 Hf and 2 Si": 2}, "bonds_to_the_slab_Å": {"Si–Hf": "2.58 to 2.97", "Si–Si": "2.49 to 2.91"}, "to_the_nearest_other_copy_Å": "2.37 to 2.41", "contacts_of_bonding_length_between_copies": {"Si–Si": 20}, "mean_bader_charge_e": -0.2, "work_function_eV": 6.66, "largest_move_of_a_slab_atom_Å": 0.37, "the_last_copy_is_bonded": "Si to 2 Hf and 2 Si", "the_last_copy's_wavenumbers_cm-1": "122 195 238 244 345 775", "structure_Å": "F 8.33 0.75 2.92; Si 8.25 0.07 1.44; F -0.93 5.86 3.68; Si -1.00 6.18 2.11; F -1.02 9.41 2.92; Si -1.33 8.48 1.63; F 3.50 6.58 3.28; Si 3.59 7.00 1.74; F 5.89 1.93 3.28; Si 5.98 2.35 1.74; F 1.37 4.76 2.93; Si 1.06 3.82 1.63; F 1.45 1.20 3.68; Si 1.39 1.52 2.11; F -3.58 7.49 3.60; Si -3.39 7.29 2.02; F -0.80 -0.58 2.85; Si -0.65 0.34 1.49; F 3.50 3.39 2.96; Si 3.75 3.63 1.36; F 5.94 5.42 2.92; Si 5.86 4.73 1.45; F -3.19 4.08 2.85; Si -3.03 4.99 1.49; F -1.20 2.83 3.60; Si -1.01 2.64 2.02; F 1.12 8.06 2.96; Si 1.36 8.29 1.36"}}, {"copies": 16, "per_nm²": 15.0, "each_further_copy_eV": {"rev-vdW-DF2": 0.68, "r²SCAN+rVV10": 0.67, "optB88-vdW": 0.74, "RPBE": 1.43, "range": "0.76 eV, 86% of their mean size (0.07 eV without RPBE)", "signs": "agree"}, "mean_of_all_copies_eV": {"rev-vdW-DF2": -1.0, "r²SCAN+rVV10": -1.03, "optB88-vdW": -0.94, "RPBE": -0.4}, "in_rev-vdW-DF2": {"copies_by_their_bonds": {"Si to 2 Hf and 1 Si": 6, "Si to 2 Hf and 2 Si": 2, "Si to 1 Si": 2, "Si to 2 Hf": 2, "Si to 1 Hf": 2, "Si to 1 Hf and 1 Si": 1, "no bond to the slab": 1}, "bonds_to_the_slab_Å": {"Si–Hf": "2.55 to 3.21", "Si–Si": "2.42 to 2.93"}, "to_the_nearest_other_copy_Å": "2.32 to 2.40", "contacts_of_bonding_length_between_copies": {"Si–Si": 27}, "mean_bader_charge_e": -0.17, "work_function_eV": 6.91, "largest_move_of_a_slab_atom_Å": 0.35, "the_last_copy_is_bonded": "Si to 1 Hf", "the_last_copy's_wavenumbers_cm-1": "133 169 215 299 351 823", "structure_Å": "F 3.56 4.59 2.96; Si 3.79 3.88 1.50; F 8.83 4.42 2.75; Si 8.62 5.16 1.29; F -3.72 7.18 3.49; Si -3.41 7.38 1.94; F 3.91 2.02 4.62; Si 3.99 1.82 3.04; F 2.23 6.77 3.83; Si 1.95 7.17 2.31; F 11.09 -0.26 2.90; Si 11.03 0.56 1.49; F -1.38 2.63 3.76; Si -1.18 2.64 2.18; F -0.59 6.37 3.10; Si -0.96 6.60 1.52; F 8.53 0.64 3.03; Si 8.22 0.13 1.52; F 1.10 4.61 3.03; Si 0.72 3.90 1.62; F 1.20 9.46 3.84; Si 0.88 9.25 2.23; F 1.23 1.64 3.58; Si 1.79 1.79 2.04; F -1.75 8.79 3.53; Si -1.45 8.94 1.88; F 6.29 5.21 2.81; Si 6.04 4.68 1.29; F 4.86 7.16 3.09; Si 4.31 7.26 1.60; F 6.96 2.71 3.42; Si 6.05 2.44 2.12"}}], "denser_layers": "With 17 copies PET-MAD's relaxations left no such layer: a copy broke up (31 starts); a copy rose out of contact with the slab (1 start). DFT didn't try that count. So the last row is where the search ended, and a real layer may saturate before or after it.", "unevenness": "In rev-vdW-DF2 these counts lie above patches of a thinner and a denser layer: 2 (0.13 eV a cell), 6 (0.19 eV a cell). Either the copies gather into islands, or the cell or the search missed a lower arrangement.", "lower_structures": ["In rev-vdW-DF2, with 1 in the cell, a start in which a copy broke up ended 0.40 eV a cell lower, so that layer is at best metastable."], "whether_the_methods_agree_on_further_copies": {"margin_eV": 0.05, "on_each_member's_sign": {"agree": 8, "disagree": 2}, "on_each_pair's_order": {"agree": 39, "disagree": 2, "too_close_to_tell": 4}}, "run_times": ["a search for a fragment's layers with the learned potential PET-MAD (84 atoms): 2,361 s on 16 vCPUs (AMD EPYC).", "anneals by molecular dynamics, and relaxations with a learned potential, and not DFT, 10 runs (50 to 80 atoms): 24 to 115 s each on one shared H100.", "relaxations with a learned potential, and not DFT, 10 runs (50 to 80 atoms): 1 to 2 s each on one shared H100.", "rev-vdW-DF2 relaxation of a slab in our DFT code, 42 runs (48 to 80 atoms): 39 to 316 s each on 16 vCPUs (AMD EPYC, Intel Xeon).", "rev-vdW-DF2 single point on a slab in our DFT code, with a search for lower electronic states, 12 runs (48 to 80 atoms): 25 to 448 s each on 16 vCPUs (AMD EPYC, Intel Xeon).", "r²SCAN+rVV10 single point on a slab in our DFT code, with a search for lower electronic states, 11 runs (48 to 80 atoms): 85 to 334 s each on 16 vCPUs (AMD EPYC, Intel Xeon).", "optB88-vdW single point on a slab in our DFT code, with a search for lower electronic states, 11 runs (48 to 80 atoms): 33 to 75 s each on 16 vCPUs (AMD EPYC, Intel Xeon).", "RPBE single point on a slab in our DFT code, with a search for lower electronic states, 11 runs (48 to 80 atoms): 24 to 74 s each on 16 vCPUs (AMD EPYC, Intel Xeon).", "rev-vdW-DF2 force constants of an adsorbate by finite differences in our DFT code, 10 runs (50 to 80 atoms): 101 to 292 s each on 16 vCPUs (AMD EPYC, Intel Xeon)."]}